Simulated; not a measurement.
{"subject": "Diffusion of one Ru adatom on Ru(0001) with Cr in a quarter of its top layer", "series": ["Adatoms on Ru(0001) with Cr in a quarter of its top layer, in which the adatom changes", "Ru adatoms on Ru(0001), with a solute in a quarter of its top layer, in which the solute changes"], "substrate": "The cell has Cr₄Ru₆₀ and one adatom, in 10.76 × 10.76 Å at 60°, and is 21.9 Å high. It was cut from the hcp crystal (a = 2.691 Å in PBEsol, and r²SCAN+rVV10's c/a of 1.577), with close-packed rows along x, and its lowest 32 atoms are held. The added element's arrangement is a chosen model, p(2×2), and wasn't compared with others, such as mixed, clustered or misfitted ones. The clean slab was relaxed in each semilocal method, also from one random shake, which found nothing lower by over 0.02 eV. No other reconstruction was tried, whatever the real face does.", "method": {"PBEsol": "Plane-wave PAW in the DFT code, with a cutoff of 420 eV (the middle of a smooth one), 3 × 3 k-points centred on Γ, Gaussian smearing of 0.15 eV extrapolated to zero, and a dipole correction. Spin is collinear, with a free moment. Each site and saddle is converged to 0.03 eV/Å on DFT's own forces, and each saddle's DFT curvature along its path is negative or nearly zero, unless a doubt says otherwise. Forces had an SCF tolerance of 1e-6 eV an atom, which is looser than the default. Each energy had the default, and the program's search for lower electronic states. In a magnetic slab that search keeps the order of the slab's moments.", "r²SCAN+rVV10": "Converged in the same way at its own lattice constant (+0.2%), with a cutoff of 510 eV. Its points began at PBEsol's, and it had no search of its own for other sites or paths.", "RPBE": "Converged in the same way at its own lattice constant (+1.6%), with a cutoff of 420 eV. Its points began at PBEsol's, and it had no search of its own for other sites or paths.", "search": "The learned potential PET-OMat-S v1.0.0 and then PET-OMAD-S v1.0.0, corrected to this case's 27 PBEsol points, proposed the structures. From 9 unlike places it found 3 sites and traced 4 paths between sites, and 2 exchanges with one surface atom, of which DFT followed the lowest if it came within about 0.6 eV of the hops. Every energy here is DFT's, but which sites a saddle joins, and the stability of each point in other directions, rest on that corrected potential. An exchange that DFT didn't follow can still end far below the adatom's lowest site.", "left_out": "The energies have no zero-point or thermal part, and no spin–orbit coupling. The cell is neutral, and the surface has no defects but those named."}, "known_errors": ["No measurement on a strained, capped, alloyed or partly covered metal was compared. Against 87 measured barriers on flat faces, mostly of metals, r²SCAN+rVV10's median error is 26% (0.08 eV), more often too high than too low, which misses our mark of 20%. Between cases that share an adatom or a substrate and differ by over 0.1 eV, it has the right order in 169 of 186 pairs, with a mean error of 47% of the mean difference. The measurements have errors too, and those of different laboratories sometimes differ severalfold. On the 67 that all three have, the median errors are 25% in r²SCAN+rVV10, 26% in PBEsol and 19% in RPBE.", "Against 26 measured adsorption energies of metal atoms, nearly all on metals, r²SCAN+rVV10's median error is 26% (0.53 eV; always guessing the measured median gives 15%), and it binds too strongly in 21. That misses our mark of 10%.", "A harder search from other starts, begun on another potential, was made for 24 random cases of this sort. It changed none of 31 barriers by over 0.03 eV, and 2 more had a value in only one of the searches. Rearranged structures are only met by chance, and it met one over 0.1 eV below the usual search's lowest in 1 of those cases. In one its lowest site was 1.6 eV (20%) higher.", "In 15 random cases on flat metals, two more layers with a finer k-mesh and more vacuum changed barriers by a mean of 0.01 eV (2% of their mean size) and at most 0.03 eV, and adsorption energies by a mean of 0.04 eV (1% or less of their mean size) and at most 0.14 eV. In 1 case the larger cell gave no barrier. In one more the two cells' lowest sites were unlike structures, 2.8 eV apart.", "In 11 random cases on flat metals, a wider cell changed barriers by a mean of 0.01 eV (3% of their mean size) and at most 0.07 eV, and adsorption energies by a mean of 0.04 eV (1% of their mean size) and at most 0.11 eV. In one more the two cells' lowest sites were unlike structures, 1.1 eV apart."], "meanings": "An adsorption energy is from the clean slab and the free atom, and is negative where the atom binds. A barrier for hopping is the highest saddle on the lowest route that was found from the adatom's lowest site to a copy of it, less that site's energy. A structure counts as rearranged, and not as a site, if an atom of the slab has left its place, or if the adatom lies over 2 Å below where it would touch the slab from above (by covalent radii).", "energies_eV": {"barrier for hopping, in the easiest direction": {"PBEsol": 0.938, "r²SCAN+rVV10": 0.37, "RPBE": 0.597}, "adsorption energy": {"PBEsol": -6.745, "r²SCAN+rVV10": -5.245, "RPBE": -5.035}}, "agreement_between_methods": ["The barrier for hopping spans 0.568 eV among these 3 methods, or 89% of their mean size.", "The adsorption energy spans 1.710 eV among these 3 methods, or 30% of their mean size.", "They agree on the sign of each energy that more than one of them gives."], "rates_per_second": {"about": "At 25, 100, 250 and 400 °C, for crossing one copy of that saddle from the site that its barrier counts from, by transition-state theory with no tunnelling or recrossing. Every method takes PBEsol's prefactors, which treat the adatom alone, on a held slab, as a quantum harmonic oscillator. The prefactors haven't been checked against measurements, and an error of 0.1 eV in a barrier changes a rate 49-fold at 25 °C and 5.6-fold at 400 °C.", "hopping, in the easiest direction": {"prefactor": "2.7e12, 2.7e12, 2.7e12, 2.7e12 (from vibrations of 3.2, 3.3 and 6.6 THz at the site, and 4.0 and 6.5 THz across the saddle)", "PBEsol": "3.7e-4, 5.7e-1, 2.5e3, 2.5e5", "r²SCAN+rVV10": "1.5e6, 2.7e7, 7.3e8, 4.5e9", "RPBE": "2.2e2, 2.3e4, 4.7e6, 9.0e7", "fastest_over_slowest": "4.0e9, 4.7e7, 3.0e5, 1.8e4"}}, "routes_in_PBEsol": {"barrier for hopping, in the easiest direction": "Routes of this height span the whole plane. On the corrected potential one of them has 2 moves, of 2.7 and 2.7 Å, and advances by (5.4, 0.0) Å."}, "sites_and_saddles_in_PBEsol": {"lowest site": {"place": "0.4 Å from an hcp hollow (above an atom of the second layer)", "nearest_neighbours_A": "1 Cr at 2.13, 2 Ru at 2.44", "height_over_the_clean_slab's_outermost_atom_A": 1.61, "most_displaced_atom_of_the_slab": "Cr, by 0.19 Å", "adatom's_Bader_charge_e": -0.2, "adatom's_Hirshfeld_moment_muB": 0.0, "cell's_moment_muB": 0.05, "change_in_the_work_function_eV": -0.32, "atoms_around_the_adatom_A": "Ru 0.00 0.00 0.00; Cr -1.19 -0.69 -1.62; Ru 1.76 -0.66 -1.56; Ru 0.31 1.85 -1.56; Ru 0.31 -2.93 -1.59; Ru -2.39 1.73 -1.59; Ru 0.30 0.17 -3.65; Ru 3.03 1.75 -1.60; Ru -2.40 -2.94 -1.61; Ru -3.75 -0.60 -1.61"}, "saddle of the hop": {"energy_over_the_lowest_site_eV": 0.938, "place": "0.2 Å from a bridge", "nearest_neighbours_A": "2 Ru at 2.30, 1 Cr at 2.66", "height_over_the_clean_slab's_outermost_atom_A": 1.74, "most_displaced_atom_of_the_slab": "Cr, by 0.20 Å", "adatom's_Bader_charge_e": -0.17, "adatom's_Hirshfeld_moment_muB": -0.1, "cell's_moment_muB": 2.45, "change_in_the_work_function_eV": -0.37, "adatom's_rough_share_of_the_motion_along_the_path": 0.9, "atoms_around_the_adatom_A": "Ru 0.00 0.00 0.00; Ru 0.94 1.22 -1.70; Ru -0.59 -1.43 -1.70; Cr -1.82 1.05 -1.63; Ru 2.18 -1.26 -1.70; Ru -0.48 3.44 -1.73; Ru -3.22 -1.30 -1.73; Ru 0.85 -0.49 -3.79; Cr 3.57 1.05 -1.82; Cr 0.87 -3.62 -1.82"}, "other site 1": {"energy_over_the_lowest_site_eV": 0.436, "place": "an hcp hollow (above an atom of the second layer)", "nearest_neighbours_A": "3 Ru at 2.36", "height_over_the_clean_slab's_outermost_atom_A": 1.73, "most_displaced_atom_of_the_slab": "Ru, by 0.14 Å", "adatom's_Bader_charge_e": -0.09, "adatom's_Hirshfeld_moment_muB": 0.33, "cell's_moment_muB": 3.26, "change_in_the_work_function_eV": -0.41, "atoms_around_the_adatom_A": "Ru 0.00 0.00 0.00; Ru -1.45 -0.84 -1.66; Ru 0.00 1.67 -1.66; Ru 1.45 -0.84 -1.66; Cr -2.71 1.57 -1.77; Cr 0.00 -3.13 -1.77; Cr 2.72 1.57 -1.77; Ru 0.00 0.00 -3.78"}}, "clean_surface": {"work_function_eV": {"PBEsol": 5.06, "r²SCAN+rVV10": 4.97, "RPBE": 4.68}, "top_layer's_d_band_centre_from_the_Fermi_level_eV": {"PBEsol": {"Cr": -0.2, "Ru": -1.44}}, "largest_Hirshfeld_moment_of_an_atom_muB": {"PBEsol": 0.55, "r²SCAN+rVV10": 3.19, "RPBE": 2.56}}, "free_atom": {"moment_muB": {"PBEsol": 4.0, "r²SCAN+rVV10": 4.0, "RPBE": 4.0}}, "notes_on_the_results": {"doubts": ["The methods give the adatom unlike spins at its lowest site, with 0.0 μB in PBEsol, 1.4 μB in r²SCAN+rVV10 and 0.2 μB in RPBE."]}, "run_times": ["r²SCAN+rVV10 relaxation of a bulk metal in the DFT code (2 atoms): 12 s on 8 vCPUs (AMD EPYC).", "r²SCAN+rVV10 relaxation of a clean slab (64 atoms): 404 s on 16 vCPUs (AMD EPYC).", "PBEsol relaxation of a bulk metal in the DFT code (2 atoms): 8 s on 8 vCPUs (AMD EPYC).", "PBEsol relaxation of a clean slab, 2 runs (64 atoms): 143 to 1,221 s each on 16 vCPUs (Intel Xeon).", "search for sites and paths on the learned potential PET-OMat-S v1.0.0 (65 atoms): 99 s on 8 vCPUs (Intel Xeon).", "PBEsol single points that steer the search in the DFT code, 5 runs (65 atoms): 163 to 691 s each on 16 vCPUs (AMD EPYC, Intel Xeon).", "search for sites and paths on the learned potential PET-OMAD-S v1.0.0, corrected to the DFT points so far, 3 runs (65 atoms): 179 to 404 s each on 8 vCPUs (AMD EPYC).", "PBEsol points that settle a minimum, and its search for lower states, in the DFT code, 2 runs (65 atoms): 391 to 830 s each on 16 vCPUs (AMD EPYC, Intel Xeon).", "PBEsol points that settle a saddle, and its search for lower states, in the DFT code, 3 runs (65 atoms): 733 to 1,647 s each on 16 vCPUs (AMD EPYC, Intel Xeon).", "PBEsol single point of a clean slab, with the search for lower states, in the DFT code (64 atoms): 1,240 s on 16 vCPUs (AMD EPYC).", "PBEsol states of a free atom in the DFT code (1 atoms): 14 s on 8 vCPUs (AMD EPYC).", "PBEsol single points for the adatom's vibrations in the DFT code, 2 runs (65 atoms): 364 to 516 s each on 16 vCPUs (AMD EPYC, Intel Xeon).", "r²SCAN+rVV10 single point of a clean slab, with the search for lower states, in the DFT code (64 atoms): 789 s on 16 vCPUs (Intel Xeon).", "r²SCAN+rVV10 states of a free atom in the DFT code (1 atoms): 43 s on 8 vCPUs (AMD EPYC).", "r²SCAN+rVV10 points that settle a minimum, and its search for lower states, in the DFT code (65 atoms): 667 s on 16 vCPUs (AMD EPYC).", "r²SCAN+rVV10 points that settle a saddle, and its search for lower states, in the DFT code (65 atoms): 782 s on 16 vCPUs (AMD EPYC).", "RPBE relaxation of a bulk metal in the DFT code (2 atoms): 8 s on 8 vCPUs (AMD EPYC).", "RPBE relaxation of a clean slab, 2 runs (64 atoms): 44 to 247 s each on 16 vCPUs (Intel Xeon).", "RPBE single point of a clean slab, with the search for lower states, in the DFT code (64 atoms): 235 s on 16 vCPUs (Intel Xeon).", "RPBE states of a free atom in the DFT code (1 atoms): 16 s on 8 vCPUs (AMD EPYC).", "RPBE points that settle a minimum, and its search for lower states, in the DFT code (65 atoms): 1,174 s on 16 vCPUs (Intel Xeon).", "RPBE points that settle a saddle, and its search for lower states, in the DFT code (65 atoms): 1,391 s on 16 vCPUs (Intel Xeon)."]}